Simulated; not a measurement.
{"material": "HfO2 with C on 1.56% of the anion sites and compensating vacancies on 1.56% of the O sites, stress-free", "series": ["Fluorite oxides with 1 C on anion sites and 1 anion vacancy, in a cell of 32 formula units, stress-free: the host changes", "HfO2 with n C on anion sites and n anion vacancies, in a cell of 32 formula units, stress-free: the number n changes"], "method": "Plane-wave PAW DFT in our DFT code, with static nuclei, in a neutral periodic cell of 32 formula units, Hf32CO62. Structures were searched with the learned potential PET-MAD, which also proposed the steps, and relaxed on r²SCAN+rVV10's forces at the k-point (¼, ¼, ¼). Values in r²SCAN, PBEsol and LDA are each relaxed again in that functional, on its own lattice, and HSE06's are single points on the r²SCAN+rVV10 structures. Energies, gaps and charges are taken on four k-points that include Γ, after a search for lower electronic states, which also tries spin in the main method, and in the others if the gap is narrow. A gap is between the last filled and the first empty level there, a defect's included. The smooth cutoff is centred at 570 eV, or 510 eV in HSE06. The cell's edges are free and its angles held, but for the monoclinic phase's own. The polar phase's long axis is a, its polar and spacer layers alternate along b, and its polar axis is c. Space groups are those of the pure oxides. Each phase was tested for a plateau by relaxing its atoms further, towards 0.001 eV/Å, and then its cell if they moved, and any fall of over 0.5 meV per formula unit was kept. Coordinations are Hoppe's effective ones, with their weighted bond lengths. PET-MAD tried each compensating vacancy or guest anion on each site in turn, separately in each stress-free phase. The search for the tetragonal phase leans against forms in which Hf and Zr lose their eighth bond, and of two searches for a sevenfold phase, one that keeps it whole is preferred to one that half collapses. Two cells' levels are lined up by the mean electrostatic potential at their O atoms. There is no vibrational, surface or interface energy.", "known_errors": ["The checks against measurements give mean differences, for r²SCAN+rVV10 unless another method is named. Our marks were set beforehand. A value's is in brackets, and changes between compositions or stresses have to be within 50% of their size, with 80% going the right way.", "The polar phase's lattice constants, against measured ones of HfO2 with Ce, Y or Zr and of ZrO2: 0.6% off on 16 values (mark 1%). This met our marks.", "The HSE06 gap, against a film of Hf0.5Zr0.5O2: 6% too high on 1 value (mark 10%). This met our marks.", "The tetragonal phase's energy over the monoclinic's at 0 K, against the heats of that change in hot HfO2 and ZrO2: 28% too high on 2 values (mark 30%); the change is 98% off. This missed our marks.", "Whether the dopants with which one lab found a high remanent polarisation (Y, La, Sr, Ba, Nd, Sm and Er) favour polar over monoclinic HfO2, at 6.25%, more than those with a low one (Al, Ga, In, Mg, Co and Ni): 42 of 42 pairs go the right way. This met our marks. The order within either group wasn't tested.", "Which way HfO2's phases move with more Y, Sr, Ba, Mg or Ce, against experiment: 5 of 6 go the right way. This met our marks. The wrong one is Mg's.", "Other dopants weren't checked, nor the effects of vacancies or strain.", "VASP's r²SCAN+rVV10 differs by 6% on 23 energies (of 36 meV per formula unit on average).", "In undoped crystals, on 33 energies (of 47 meV per formula unit on average), the differences from the RPA are 6% for r²SCAN+rVV10, 33% for r²SCAN, 13% for PBEsol, 35% for LDA and 50% for HSE06.", "A doped cell's stress-free phases are searched twice, the second time harder. So a lower form may remain.", "Another quasi-random arrangement of the dopants changed 84 energies between phases by 24% on average, and 28 meV per formula unit at most."], "doubts": ["Some of these results are doubtful; see the notes after them."], "energy_over_the_polar_phase_meV_per_formula_unit": {"monoclinic (P2₁/c)": {"r²SCAN+rVV10": -56.6, "r²SCAN": -74.2, "PBEsol": -72.3, "LDA": -61.2, "HSE06": -81.9, "methods_agree_on_the_sign": "yes"}, "antipolar orthorhombic (Pbca)": {"r²SCAN+rVV10": -15.2, "r²SCAN": -12.5, "PBEsol": -14.2, "LDA": -15.4, "HSE06": -9.0, "methods_agree_on_the_sign": "yes"}, "tetragonal (P4₂/nmc)": {"r²SCAN+rVV10": 41.0, "r²SCAN": 40.5, "PBEsol": 35.9, "LDA": 33.3, "HSE06": 37.6, "methods_agree_on_the_sign": "yes"}, "non-polar orthorhombic (Pbcn)": {"r²SCAN+rVV10": 87.7, "r²SCAN": 49.2, "PBEsol": 83.6, "HSE06": 32.1, "methods_agree_on_the_sign": "yes among these, but there is no value in LDA"}}, "lowest_of_these": {"r²SCAN+rVV10": "monoclinic", "r²SCAN": "monoclinic", "PBEsol": "monoclinic", "LDA": "monoclinic", "HSE06": "monoclinic"}, "changes": {"from": "HfO2, stress-free", "the monoclinic (P2₁/c) phase's energy over the polar phase's, in meV per formula unit": {"r²SCAN+rVV10": -12.4, "r²SCAN": -12.5, "PBEsol": -11.5, "LDA": -11.6, "HSE06": -12.6, "methods_agree_on_the_sign": "yes"}, "the antipolar orthorhombic (Pbca) phase's energy over the polar phase's, in meV per formula unit": {"r²SCAN+rVV10": 4.6, "r²SCAN": 3.5, "PBEsol": 2.5, "LDA": 3.2, "HSE06": 4.4, "methods_agree_on_the_sign": "yes"}, "the tetragonal (P4₂/nmc) phase's energy over the polar phase's, in meV per formula unit": {"r²SCAN+rVV10": -40.3, "r²SCAN": -42.2, "PBEsol": -39.4, "LDA": -35.0, "HSE06": -39.6, "methods_agree_on_the_sign": "yes"}, "the non-polar orthorhombic (Pbcn) phase's energy over the polar phase's, in meV per formula unit": {"r²SCAN+rVV10": 21.8, "r²SCAN": 28.8, "PBEsol": 21.0, "HSE06": 36.2, "methods_agree_on_the_sign": "yes among these, but there is no value in LDA"}, "the polar phase's gap, in eV": {"r²SCAN+rVV10": -1.97, "r²SCAN": -1.9, "PBEsol": -1.73, "LDA": -1.78, "HSE06": -2.32, "methods_agree_on_the_sign": "yes"}, "the polar phase's last filled and first empty levels, in eV": {"HSE06": [1.67, -0.66]}}, "phases": {"polar orthorhombic (Pca2₁)": {"search": "PET-MAD relaxed 171 starts, of which 171 kept this phase, and r²SCAN+rVV10 refined 13.", "r²SCAN+rVV10": {"a_b_c_A": [5.21, 5.038, 5.064], "volume_per_cation_site_A3": 33.23, "by_element": {"Hf": {"coordination": 6.7, "bond_A": 2.132, "bader_charge_e": 2.71}, "O": {"coordination": 3.4, "bond_A": 2.13, "bader_charge_e": -1.37}, "C": {"coordination": 3.9, "bond_A": 2.18, "bader_charge_e": -2.04}}, "mean_anion_shifts_from_fluorite_A": {"tetragonal_along_a": 0.327, "polar_along_c": 0.253, "antipolar_along_c": 0.25}, "rms_shift_from_the_pure_phase_A": 0.13}, "r²SCAN": {"a_b_c_A": [5.227, 5.049, 5.079]}, "PBEsol": {"a_b_c_A": [5.207, 5.037, 5.062]}, "LDA": {"a_b_c_A": [5.16, 4.998, 5.019]}, "gap_eV": {"r²SCAN+rVV10": 3.01, "r²SCAN": 3.08, "PBEsol": 2.65, "LDA": 2.59, "HSE06": 3.82}, "lowest_sites_found": [{"what": "C", "bonded_sites": ["Hf", "Hf", "Hf"], "nearest_vacancy_A": 2.7}, {"what": "anion vacancy", "bonded_sites": ["Hf", "Hf", "Hf"]}]}, "monoclinic (P2₁/c)": {"search": "PET-MAD relaxed 171 starts, of which 171 kept this phase, and r²SCAN+rVV10 refined 2.", "r²SCAN+rVV10": {"a_b_c_A": [5.284, 5.103, 5.178], "angles_deg": [90.0, 90.0, 99.5], "volume_per_cation_site_A3": 34.43, "by_element": {"Hf": {"coordination": 6.6, "bond_A": 2.126, "bader_charge_e": 2.7}, "O": {"coordination": 3.4, "bond_A": 2.127, "bader_charge_e": -1.36}, "C": {"coordination": 3.9, "bond_A": 2.139, "bader_charge_e": -2.0}}}, "r²SCAN": {"a_b_c_A": [5.308, 5.123, 5.181], "angles_deg": [90.0, 90.0, 99.6]}, "PBEsol": {"a_b_c_A": [5.286, 5.106, 5.175], "angles_deg": [90.0, 90.0, 99.8]}, "LDA": {"a_b_c_A": [5.232, 5.059, 5.14], "angles_deg": [90.0, 90.0, 99.7]}, "gap_eV": {"r²SCAN+rVV10": 2.88, "r²SCAN": 2.91, "PBEsol": 2.55, "LDA": 2.5, "HSE06": 3.7}, "last_filled_and_first_empty_levels'_shifts_from_the_polar_phase_eV": {"HSE06": [-0.03, -0.15]}, "lowest_sites_found": [{"what": "anion vacancy", "bonded_sites": ["Hf", "Hf", "Hf"]}, {"what": "C", "bonded_sites": ["Hf", "Hf", "Hf", "Hf"], "nearest_vacancy_A": 2.5}]}, "antipolar orthorhombic (Pbca)": {"search": "PET-MAD relaxed 171 starts, of which 171 kept this phase, and r²SCAN+rVV10 refined 15.", "r²SCAN+rVV10": {"a_b_c_A": [5.222, 4.996, 5.07], "volume_per_cation_site_A3": 33.07, "by_element": {"Hf": {"coordination": 6.7, "bond_A": 2.134, "bader_charge_e": 2.71}, "O": {"coordination": 3.4, "bond_A": 2.132, "bader_charge_e": -1.37}, "C": {"coordination": 3.9, "bond_A": 2.131, "bader_charge_e": -1.97}}}, "r²SCAN": {"a_b_c_A": [5.232, 5.011, 5.084]}, "PBEsol": {"a_b_c_A": [5.22, 4.996, 5.068]}, "LDA": {"a_b_c_A": [5.178, 4.954, 5.023]}, "gap_eV": {"r²SCAN+rVV10": 2.61, "r²SCAN": 2.68, "PBEsol": 2.3, "LDA": 2.23, "HSE06": 3.39}, "last_filled_and_first_empty_levels'_shifts_from_the_polar_phase_eV": {"HSE06": [0.15, -0.28]}, "lowest_sites_found": [{"what": "anion vacancy", "bonded_sites": ["Hf", "Hf", "Hf"]}, {"what": "C", "bonded_sites": ["Hf", "Hf", "Hf", "Hf"], "nearest_vacancy_A": 2.5}]}, "tetragonal (P4₂/nmc)": {"search": "PET-MAD relaxed 195 starts, of which 192 kept this phase, and r²SCAN+rVV10 refined 16.", "r²SCAN+rVV10": {"a_b_c_A": [5.159, 5.089, 5.062], "volume_per_cation_site_A3": 33.22, "by_element": {"Hf": {"coordination": 6.5, "bond_A": 2.131, "bader_charge_e": 2.72}, "O": {"coordination": 3.3, "bond_A": 2.133, "bader_charge_e": -1.37}, "C": {"coordination": 4.0, "bond_A": 2.153, "bader_charge_e": -2.04}}, "rms_shift_from_the_pure_phase_A": 0.27, "share_of_Hf_and_Zr_with_eight_bonds_of_those_that_vacancies_allow": 0.39}, "r²SCAN": {"a_b_c_A": [5.179, 5.103, 5.075]}, "PBEsol": {"a_b_c_A": [5.152, 5.091, 5.061]}, "LDA": {"a_b_c_A": [5.096, 5.047, 5.019]}, "gap_eV": {"r²SCAN+rVV10": 3.55, "r²SCAN": 3.57, "PBEsol": 3.12, "LDA": 3.06, "HSE06": 4.42}, "last_filled_and_first_empty_levels'_shifts_from_the_polar_phase_eV": {"HSE06": [-0.07, 0.53]}, "lowest_sites_found": [{"what": "C", "bonded_sites": ["Hf", "Hf", "Hf", "Hf"], "nearest_vacancy_A": 2.6}, {"what": "anion vacancy", "bonded_sites": ["Hf", "Hf", "Hf", "Hf"]}]}, "non-polar orthorhombic (Pbcn)": {"search": "PET-MAD relaxed 171 starts, of which 171 kept this phase, and r²SCAN+rVV10 refined 13.", "r²SCAN+rVV10": {"a_b_c_A": [5.612, 4.968, 5.16], "volume_per_cation_site_A3": 35.96, "by_element": {"Hf": {"coordination": 5.8, "bond_A": 2.084, "bader_charge_e": 2.72}, "O": {"coordination": 2.9, "bond_A": 2.082, "bader_charge_e": -1.37}, "C": {"coordination": 3.9, "bond_A": 2.192, "bader_charge_e": -2.05}}}, "r²SCAN": {"a_b_c_A": [5.67, 4.956, 5.191]}, "PBEsol": {"a_b_c_A": [5.621, 4.965, 5.161]}, "gap_eV": {"r²SCAN+rVV10": 2.33, "r²SCAN": 2.26, "PBEsol": 2.04, "HSE06": 3.09}, "last_filled_and_first_empty_levels'_shifts_from_the_polar_phase_eV": {"HSE06": [0.16, -0.57]}, "lowest_sites_found": [{"what": "C", "bonded_sites": ["Hf", "Hf", "Hf"], "nearest_vacancy_A": 2.8}, {"what": "anion vacancy", "bonded_sites": ["Hf", "Hf", "Hf"]}]}}, "r²SCAN+rVV10_structure_of_the_polar_phase": {"cell_A": [[10.42, 0.0, 0.0], [0.0, 10.077, 0.0], [0.0, 0.0, 10.129]], "fractional_positions": {"Hf": "0.0140 0.0122 0.9960; 0.0161 0.0089 0.5001; 0.9835 0.2427 0.2465; 0.9835 0.2423 0.7491; 0.0177 0.5084 0.9989; 0.0209 0.5097 0.4998; 0.9891 0.7442 0.2509; 0.9835 0.7410 0.7520; 0.2287 0.0099 0.2466; 0.2323 0.0102 0.7506; 0.2801 0.2523 0.0040; 0.2632 0.2414 0.4964; 0.2453 0.5073 0.2439; 0.2359 0.5036 0.7500; 0.2640 0.7474 0.0015; 0.2653 0.7420 0.5008; 0.5148 0.0091 0.9965; 0.5176 0.0050 0.5026; 0.4792 0.2243 0.2554; 0.4819 0.2392 0.7389; 0.4932 0.5022 0.0011; 0.5153 0.5059 0.4982; 0.4864 0.7453 0.2541; 0.4826 0.7407 0.7508; 0.7354 0.0079 0.2499; 0.7341 0.0082 0.7511; 0.7619 0.2433 0.9969; 0.7656 0.2415 0.4986; 0.7497 0.5154 0.2577; 0.7298 0.5079 0.7546; 0.7622 0.7382 0.0026; 0.7671 0.7425 0.5039", "O": "0.1331 0.1501 0.1211; 0.1132 0.1459 0.3721; 0.1325 0.1435 0.6224; 0.1111 0.1416 0.8694; 0.0749 0.4067 0.1755; 0.1846 0.4090 0.4210; 0.0675 0.4077 0.6745; 0.1762 0.4060 0.9231; 0.1368 0.6443 0.1252; 0.1190 0.6484 0.3772; 0.1357 0.6419 0.6268; 0.1144 0.6448 0.8760; 0.0628 0.9131 0.1773; 0.1828 0.9115 0.4298; 0.0655 0.9086 0.6795; 0.1808 0.9133 0.9304; 0.3789 0.0985 0.1255; 0.3649 0.1020 0.3730; 0.3808 0.1011 0.6223; 0.3675 0.1095 0.8745; 0.4357 0.3315 0.4359; 0.3135 0.3393 0.6673; 0.4212 0.3538 0.8909; 0.3888 0.6307 0.1218; 0.3698 0.6045 0.3753; 0.3848 0.6038 0.6260; 0.3610 0.6093 0.8770; 0.3144 0.8444 0.1853; 0.4340 0.8383 0.4327; 0.3147 0.8395 0.6806; 0.4303 0.8450 0.9262; 0.6294 0.1493 0.1271; 0.6206 0.1378 0.3784; 0.6348 0.1414 0.6241; 0.6138 0.1456 0.8732; 0.6749 0.4019 0.4102; 0.5707 0.4061 0.6703; 0.6689 0.4079 0.9353; 0.6331 0.6155 0.1293; 0.6215 0.6444 0.3770; 0.6340 0.6418 0.6265; 0.6132 0.6478 0.8779; 0.5689 0.9081 0.1756; 0.6835 0.9068 0.4286; 0.5670 0.9083 0.6801; 0.6830 0.9105 0.9317; 0.8802 0.1068 0.1244; 0.8669 0.1070 0.3745; 0.8829 0.1066 0.6245; 0.8637 0.1069 0.8745; 0.8097 0.3439 0.1756; 0.9292 0.3460 0.4234; 0.8146 0.3420 0.6773; 0.9267 0.3432 0.9270; 0.8898 0.6075 0.1281; 0.8720 0.6086 0.3790; 0.8848 0.6050 0.6273; 0.8631 0.6047 0.8787; 0.8127 0.8345 0.1836; 0.9331 0.8415 0.4299; 0.8159 0.8403 0.6808; 0.9293 0.8400 0.9311", "C": "0.3813 0.3736 0.1505"}}, "notes_on_the_results": {"doubts": ["The cell that is listed as tetragonal is so only on average. It has distorted with the cell's own period, and only 39% of the Hf and Zr that could have eight bonds keep them. An undistorted tetragonal phase would lie higher.", "In LDA, the Pbcn phase relaxed to a structure nearer to the polar phase. It ended 0.08 Å rms from the pure polar phase, with 0 atoms over 0.7 Å from its sites, and 4% of the way to another variant of it."]}, "run_times": ["one phase's search with PET-MAD, and its r²SCAN+rVV10 relaxations in our DFT code, 10 runs (95 atoms): 420 to 3,919 s each on 8 vCPUs (AMD EPYC, AMD EPYC 9755, Intel Xeon).", "tighter r²SCAN+rVV10 relaxations of the phases in our DFT code, 6 runs (95 atoms): 82 to 260 s each on 8 vCPUs (AMD EPYC 9755).", "r²SCAN+rVV10 single points in our DFT code, with a search for lower electronic states and Bader charges (95 atoms): 2,649 s on 8 vCPUs (AMD EPYC 9755).", "the phases, bands and saddle relaxed again in r²SCAN, in our DFT code, with steps from PET-MAD (95 atoms): 3,400 s on 8 vCPUs (AMD EPYC 9755).", "tighter r²SCAN relaxations of the phases in our DFT code (95 atoms): 403 s on 8 vCPUs (AMD EPYC 9755).", "r²SCAN single points in our DFT code, with a search for lower electronic states (95 atoms): 1,125 s on 8 vCPUs (Intel Xeon 6975P-C).", "the phases, bands and saddle relaxed again in PBEsol, in our DFT code, with steps from PET-MAD (95 atoms): 2,115 s on 8 vCPUs (AMD EPYC 9755).", "tighter PBEsol relaxations of the phases in our DFT code (95 atoms): 258 s on 8 vCPUs (AMD EPYC 9755).", "PBEsol single points in our DFT code, with a search for lower electronic states (95 atoms): 268 s on 8 vCPUs (AMD EPYC 9755).", "the phases, bands and saddle relaxed again in LDA, in our DFT code, with steps from PET-MAD (95 atoms): 3,647 s on 8 vCPUs (AMD EPYC 9755).", "tighter LDA relaxations of the phases in our DFT code (95 atoms): 183 s on 8 vCPUs (AMD EPYC 9755).", "LDA single points in our DFT code, with a search for lower electronic states (95 atoms): 229 s on 8 vCPUs (AMD EPYC 9755).", "HSE06 single points in our DFT code, with a search for lower electronic states, 2 runs (95 atoms): 79 s each on one H100.", "r²SCAN+rVV10 single points in our DFT code, with a search for lower electronic states (95 atoms): 260 s on 8 vCPUs (AMD EPYC 9755)."]}